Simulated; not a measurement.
{"formula": "YRhGa", "space_group": "Pnma", "property": "relaxed structure and formation energy", "method": {"name": "r²SCAN", "program": "dft", "known_error": "On alloys and other crystals with few anions or none in our tests, it missed measured formation enthalpies by 0.05 eV per atom and volumes by 1.5% on average."}, "notes": ["A learned potential took the relaxation's first steps, and DFT finished it. No distortion of lower symmetry was looked for, except any that an order of spins or orbitals brings, so the crystal may be unstable against one.", "The hull is built from a list of measured and predicted phases of these elements, in the same method. Most of those were relaxed by a learned potential and then loosely by DFT, which in a few left the potential's cell as it was.", "In our tests the cohesive energies of 22 transition metals missed by 0.4 eV per atom on average, and a compound carries its elements' errors in proportion.", "The states at the Fermi level are averaged over about 0.1 eV.", "The formation energy is relative to hcp Y (ferromagnetic in r²SCAN, unlike the real metal; the moments lower it by about 40 meV per atom), fcc Rh and α-Ga."], "caution": "Some of these results are doubtful; see the notes after them.", "values": {"formation_energy_eV_per_atom": -0.943, "energy_above_hull_meV_per_atom": 0, "cohesive_energy_eV_per_atom": 5.08, "band_gap_eV": 0.0, "states_at_fermi_level_per_eV_per_atom": 0.57, "unenhanced_sommerfeld_coefficient_mJ_per_K2_per_mol_of_atoms": 1.33, "density_g_per_cm3": 7.69, "volume_Å3_per_atom": 18.83, "magnetic_order": "none", "dimensions_of_bonding": 3, "is_polar": false, "nearest_neighbours_Å": {"Rh–Ga": 2.6, "Y–Rh": 2.84}, "neighbours": {"Y": "5 Rh (1 at 2.84, 2 at 2.99 and 2 at 3.02 Å), 6 Ga at 3.06 to 3.21 Å and 4 Y (2 at 3.53 and 2 at 3.64 Å)", "Rh": "4 Ga (3 at 2.60 and 1 at 2.63 Å) and 5 Y (1 at 2.84, 2 at 2.99 and 2 at 3.02 Å)", "Ga": "4 Rh (3 at 2.60 and 1 at 2.63 Å), 6 Y at 3.06 to 3.21 Å and 2 Ga at 3.20 Å"}, "lowest_mixture_of_other_formulas": [{"formula": "Y2Rh2Ga", "space_group": "Immm", "share_of_atoms": 0.58, "formation_energy_eV_per_atom": -0.923, "structure_is_by_analogy": true}, {"formula": "Y2Rh3Ga5", "space_group": "Ibam", "share_of_atoms": 0.29, "formation_energy_eV_per_atom": -0.876, "structure_is_from": "OQMD"}, {"formula": "Y3RhGa5", "space_group": "P-62m", "share_of_atoms": 0.13, "formation_energy_eV_per_atom": -0.841, "structure_is_by_analogy": true}], "energy_above_that_mixture_meV_per_atom": -44}, "structure": {"cell": {"a": 6.801, "b": 4.309, "c": 7.709}, "sites": [["Y", "4c", 0.0264, 0.25, 0.1886], ["Rh", "4c", 0.2721, 0.25, 0.8902], ["Ga", "4c", 0.1553, 0.25, 0.5689]], "relaxed_in": "r²SCAN", "before_relaxation": {"source": "a calculated one from the Materials Project", "space_group": "Pnma", "cell": {"a": 6.805, "b": 4.317, "c": 7.698}, "sites": [["Y", "4c", 0.0251, 0.25, 0.1888], ["Rh", "4c", 0.2719, 0.25, 0.8901], ["Ga", "4c", 0.1564, 0.25, 0.5688]]}}, "notes_on_the_results": {"notes": ["Learned potentials relaxed some other structures of this formula and put them higher, and DFT didn't calculate them, so one may still be lower. The nearest is in space group P-62m, and is estimated to lie about 40 meV per atom higher.", "The relaxed crystal is itself among the listed phases, one from the Materials Project, and the Materials Project or the COD lists a sample in its space group.", "No lower state came from starting with parallel or opposed spins."]}, "run_times": {"relaxation_and_ground_state": ["r²SCAN single point, 7 runs (12 atoms): from 11 s (144 k-points, light settings) to 4.1 min (144 k-points, spin-polarised, light settings) on 4 vCPUs, summing to 11 min.", "r²SCAN single point, 4 runs: from 12 s (12 atoms, 400 k-points) to 44 s (24 atoms, 72 k-points, spin-polarised, light settings) on 16 vCPUs, summing to 1.7 min.", "r²SCAN relaxation (12 atoms, 168 k-points, 7 steps): 61 s on 16 vCPUs (AMD EPYC).", "r²SCAN single point with band energies (12 atoms, 210 k-points, bands at 184 k-points): 11 s on 16 vCPUs (AMD EPYC).", "Together these used 91 vCPU-minutes."]}}